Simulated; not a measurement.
{"formula": "SrCa7Mn7TiO21", "space_group": "P1", "property": "electric field gradients and quadrupole couplings", "method": {"name": "r²SCAN+U (U = 1.7 eV on Mn and 1.4 eV on Ti)", "program": "dft", "known_error": "In our tests on 74 crystals, none a known magnet or with a U, 83 quadrupole couplings lay typically 10% from the measured ones, but small ones can be far off, and in four salts with nearly degenerate d orbitals Fe's Mössbauer splittings were mostly 1.6 to 3 times too large."}, "notes": ["The gradients are those of the magnetic state, whose order, uneven filling of the orbitals or slight distortion can give a site a gradient or an asymmetry that the structure's symmetry forbids. An NQR line leaves out the hyperfine field of that order, which would split it.", "The remaining notes are on the crystal's structure and ground state.", "r²SCAN+U can choose the wrong magnetic order, or give one to a crystal that really has none."], "caution": "Some of these results are doubtful; see the notes after them.", "structure": {"cell": {"a": 7.605, "b": 7.645, "c": 7.656, "alpha": 90.49, "beta": 90.05, "gamma": 90.22}, "sites": [["Sr", "1a", -0.0032, -0.0049, 0.0039], ["Ca", "1a", 0.001, 0.5183, 0.0517], ["Ca", "1a", 0.5085, 0.5534, 0.5128], ["Ca", "1a", 0.5172, 0.5263, 0.0478], ["Ca", "1a", 0.5157, 0.0075, 0.4844], ["Ca", "1a", 0.5069, 0, 0.9949], ["Ca", "1a", 0.9731, 0.5156, 0.5012], ["Ca", "1a", 0.9965, 0.9735, 0.5066], ["Mn", "1a", 0.2517, 0.7377, 0.7557], ["Mn", "1a", 0.2584, 0.2687, 0.2554], ["Mn", "1a", 0.258, 0.7729, 0.2652], ["Mn", "1a", 0.752, 0.7541, 0.2628], ["Mn", "1a", 0.7537, 0.2384, 0.7508], ["Mn", "1a", 0.7549, 0.2597, 0.2609], ["Mn", "1a", 0.7515, 0.7475, 0.7631], ["Ti", "1a", 0.2516, 0.2815, 0.7663], ["O", "1a", 0.0083, 0.3036, 0.2731], ["O", "1a", 0.0021, 0.7571, 0.7277], ["O", "1a", 0.0531, 0.1606, 0.7286], ["O", "1a", 0.2103, 0.0236, 0.2603], ["O", "1a", 0.2259, 0.7565, 0.0079], ["O", "1a", 0.2406, 0.4845, 0.652], ["O", "1a", 0.2526, 0.3288, 0.9953], ["O", "1a", 0.2878, 0.8094, 0.5162], ["O", "1a", 0.3021, 0.5219, 0.2822], ["O", "1a", 0.4554, 0.1699, 0.7284], ["O", "1a", 0.5006, 0.7246, 0.7964], ["O", "1a", 0.508, 0.209, 0.2479], ["O", "1a", 0.5088, 0.8108, 0.2283], ["O", "1a", 0.713, 0.508, 0.2937], ["O", "1a", 0.7264, 0.7909, 0.5103], ["O", "1a", 0.7404, 0.9899, 0.8039], ["O", "1a", 0.7646, 0.2749, 0.0049], ["O", "1a", 0.7536, 0.4887, 0.7137], ["O", "1a", 0.764, 0.1904, 0.499], ["O", "1a", 0.7811, 0.725, 0.0147], ["O", "1a", 1.004, 0.7388, 0.2902]], "relaxed_in": "r²SCAN+U (U = 1.7 eV on Mn and 1.4 eV on Ti)", "starting_structure": "a calculated one from the Materials Project"}, "values": {"sites": null}, "ground_state": {"method": "r²SCAN+U", "program": "dft", "energy_above_hull_meV_per_atom": 97, "magnetic_order": "ferrimagnetic", "kind_of_order_is_decided_in_this_method": false}, "notes_on_the_results": {"notes": ["The gradients are for atoms at rest. Vzz is the tensor's principal value of largest size, in 10²¹ V/m², and η its asymmetry. C_Q is the size of eQVzz/h, for ⁵⁵Mn, which has spin 5/2 and Q = +330 mb (Stone, IAEA, INDC(NDS)-0833, 2021). A site's number counts its element's sites in the structure's order. None is given as a value, since a gradient at Mn didn't settle.", "At Mn1, Vzz = +3.00 at 88° to its shortest bond (to O) and η = 0.19, so ⁵⁵Mn has C_Q = 23.9 MHz and its highest NQR line at 7.12 MHz. A coarser mesh of k-points changes it by 5%.", "At Mn2, Vzz = +1.66 at 58° to its shortest bond (to O) and η = 0.86, so ⁵⁵Mn has C_Q = 13.3 MHz and its highest NQR line at 3.59 MHz.", "The gradient at Mn3 didn't settle, since its Vzz of about −0.95 changes by 0.25 on a coarser mesh of k-points.", "At Mn4, Vzz = −1.32 towards a neighbouring O and η = 0.71, so ⁵⁵Mn has C_Q = 10.5 MHz and its highest NQR line at 2.92 MHz. A coarser mesh of k-points changes it by 11%.", "At Mn5, Vzz = −0.74 towards a neighbouring O and η = 0.80, so ⁵⁵Mn has C_Q = 5.89 MHz and its highest NQR line at 1.61 MHz. A coarser mesh of k-points changes it by 8%.", "At Mn6, Vzz = −4.29 towards a neighbouring O and η = 0.55, so ⁵⁵Mn has C_Q = 34.2 MHz and its highest NQR line at 9.74 MHz.", "The gradient at Mn7 didn't settle, since its Vzz of about +0.77 changes by 0.62 on a coarser mesh of k-points.", "By Löwdin's projections, Mn1's d orbitals hold 5.09 electrons, and dxy + dx²−y² − (dxz + dyz)/2 − dz² is −0.22, with z along the axis of Vzz; Mn2's d orbitals hold 5.07 electrons, and dxy + dx²−y² − (dxz + dyz)/2 − dz² is −0.16, with z along the axis of Vzz; Mn6's d orbitals hold 5.10 electrons, and dxy + dx²−y² − (dxz + dyz)/2 − dz² is −0.42, with z along the axis of Vzz. These counts move charge from anions to cations, so they compare only between sites with like neighbours, and to about 0.03 electron. A positive imbalance makes Vzz more positive, but uneven p orbitals, which aren't counted, often outweigh it.", "Vzz at other sites: Sr −11.3, Ca1 −4.05 (with η = 0.91, so of unsure sign), Ca2 +5.65, Ca3 +2.35, Ca4 −3.18, Ca5 −5.30 (with η = 0.82, so of unsure sign), Ca6 +2.42 (with η = 0.85, so of unsure sign), Ca7 −3.13, Ti +3.64 (with η = 0.83, so of unsure sign), O1 +8.43, O2 +9.38, O3 +2.35, O4 +9.42, O5 +9.14, O6 +2.55, O7 +1.83, O8 +9.87, O9 +9.98, O10 −2.52, O11 +8.98, O12 +8.35, O13 +9.33, O14 +5.13, O15 +9.65, O16 +10.5, O17 +7.94, O18 +9.02, O19 +8.57, O20 +9.58, O21 +9.12.", "At another element's site that isn't called unsure, a coarser mesh of k-points may change the gradient by up to a quarter, or by 0.04 × 10²¹ V/m² where it is small.", "The remaining notes are on the crystal's structure and ground state.", "The magnetic order is undecided, since the lowest states are too close to rank with confidence.", "Against the structure on which the magnetic orders were first compared, the lowest one's relaxation shifts atoms by up to 0.15 Å.", "The electrons with a U may settle in several states, and this is the lowest that a search found in this cell.", "The crystal comes out as a metal with its U, which suits insulators: a U favours moments, and an order of charges or orbitals that would open a gap can be missed."]}, "run_times": {"this_property": ["r²SCAN+U single point with electric field gradients, 2 runs (37 atoms, spin-polarised): 3.2 min (128 k-points) and 13 min (250 k-points) on 16 vCPUs (AMD EPYC).", "r²SCAN+U single point (37 atoms, 200 k-points, spin-polarised): 9.4 min on 16 vCPUs (AMD EPYC).", "Together these used 6.9 vCPU-hours."]}}